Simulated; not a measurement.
{"formula": "MoNi5", "space_group": "P-62m", "property": "relaxed structure and formation energy", "method": {"name": "r²SCAN", "program": "dft", "known_error": "On magnetic metals in our tests, it missed measured formation enthalpies by 0.08 eV per atom and volumes by 2% on average. Its competing phases and elements may have used one too. Put on one zero, their energies agreed within 0.13 meV per atom in nine of ten, but about one magnetic run in fifty ended in another state."}, "notes": ["A learned potential took the relaxation's first steps, and DFT finished it. No distortion of lower symmetry was looked for, except any that an order of spins or orbitals brings, so the crystal may be unstable against one.", "The hull is built from a list of measured and predicted phases of these elements, in the same method. Most of those were relaxed by a learned potential and then loosely by DFT, which in a few left the potential's cell as it was.", "In our tests the cohesive energies of 22 transition metals missed by 0.4 eV per atom on average, and a compound carries its elements' errors in proportion.", "The states at the Fermi level are averaged over about 0.1 eV.", "A label such as Ni1 counts that element's sites, in the structure's order.", "The formation energy is relative to bcc Mo and ferromagnetic fcc Ni.", "Our list of phases has no other structure of this formula, so none was compared."], "caution": "Some of these results are doubtful; see the notes after them.", "values": {"formation_energy_eV_per_atom": 0.008, "energy_above_hull_meV_per_atom": 44, "cohesive_energy_eV_per_atom": 4.81, "band_gap_eV": 0.0, "states_at_fermi_level_per_eV_per_atom": 1.09, "unenhanced_sommerfeld_coefficient_mJ_per_K2_per_mol_of_atoms": 2.57, "density_g_per_cm3": 9.64, "volume_Å3_per_atom": 11.18, "magnetic_order": "ferromagnetic", "kind_of_order_is_decided_in_this_method": false, "net_moment_μB_per_formula_unit": 0.71, "dimensions_of_bonding": 3, "is_polar": false, "nearest_neighbours_Å": {"Ni–Ni": 2.48, "Mo–Ni": 2.52}, "neighbours": {"Mo": "12 Ni (6 at 2.52 and 6 at 2.53 Å) [anticuboctahedron]", "Ni1": "9 Ni (6 at 2.49 and 3 at 2.52 Å) and 3 Mo at 2.52 Å [anticuboctahedron]", "Ni2": "10 Ni (4 at 2.48, 4 at 2.49 and 2 at 2.59 Å) and 2 Mo at 2.53 Å [anticuboctahedron]"}, "lowest_mixture_of_other_formulas": [{"formula": "MoNi3", "space_group": "Pmmn", "share_of_atoms": 0.667, "formation_energy_eV_per_atom": -0.054, "structure_is_from": "the Materials Project"}, {"formula": "Ni", "share_of_atoms": 0.333}], "energy_above_that_mixture_meV_per_atom": 44}, "structure": {"cell": {"a": 4.36, "c": 4.076}, "sites": [["Mo", "1a", 0, 0, 0], ["Ni", "2c", "1/3", "2/3", 0], ["Ni", "3g", 0.3435, 0, 0.5]], "relaxed_in": "r²SCAN", "before_relaxation": {"source": "a calculated one from the Alexandria database", "space_group": "P-62m", "cell": {"a": 4.417, "c": 4.11}, "sites": [["Mo", "1a", 0, 0, 0], ["Ni", "2c", "1/3", "2/3", 0], ["Ni", "3g", 0.3431, 0, 0.5]]}}, "notes_on_the_results": {"notes": ["The relaxed crystal is itself among the listed phases, one from Alexandria.", "The magnetic order is undecided, since the lowest states are too close to rank with confidence. DFT often gives a metal weak moments that the real one lacks, so this one's may not be real."]}, "run_times": {"relaxation_and_ground_state": ["The learned potential PET-OMat, first guess at the structure, which DFT may not use (6 atoms): 9 s on 4 vCPUs (Intel Xeon).", "r²SCAN single point, 12 runs: from 12 s (6 atoms, 162 k-points, spin-polarised) to 81 s (12 atoms, 500 k-points, spin-polarised, light settings) on 4 vCPUs, summing to 7.0 min.", "r²SCAN relaxation, 2 runs (6 atoms, 6 steps): 11 s (12×12×12 k-mesh) and 24 s (9×9×9 k-mesh, spin-polarised) on 4 vCPUs (AMD EPYC).", "r²SCAN single point with band energies (6 atoms, 12×12×12 k-mesh, bands at 255 k-points, spin-polarised): 70 s on 4 vCPUs (Intel Xeon Platinum 8488C).", "Together these used 35 vCPU-minutes."]}}